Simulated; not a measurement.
{"material": "amorphous Al₀.₈La₀.₂O₁.₂₉N₀.₁₄ on GaN", "family": "amorphous insulators on GaN and silicon carbide", "design": {"channel": "GaN", "host": "Al", "guest": "La", "share": 0.2, "nitrogen": 0.1}, "what": "one cell of amorphous Al₀.₈La₀.₂O₁.₂₉N₀.₁₄", "formula": "Al39La10N7O63", "method": "Quenched from the melt with the learned potential PET-MAD, which also gave the vibrations, and relaxed with its cell in r²SCAN (our DFT code). The gap with vibrations is from one snapshot, so its difference from the gap at rest is noisy. A gap is at Γ. It passes over one filled level for every 20 anions, and up to as many empty ones that are spread over fewer than ten atoms. The optical permittivity is from r²SCAN in VASP.", "check_against_measurements": {"summary": "Barriers for holes were compared with 18 photoemission values from three groups, mostly of simple oxides on GaN. A change of insulator within one group's values was 0.63 eV off, against 1.03 eV for predicting no change, but among the metal oxides alone it was hardly better than predicting no change. Barriers for electrons failed the same check (1.6 eV off, no better than no change), and oxynitrides, the interface's own dipole and the other properties are unchecked.", "properties": {"barrier for holes": {"bar": "missed, with an error in a change of 0.63 eV, where 0.5 was allowed and predicting no change gives 1.03", "least_change_taken_as_resolved": "0.65 eV"}}, "failed": {"barrier for electrons": "an error in a change of 1.63 eV, against a bar of 0.50 and 1.60 for predicting no change"}}, "known_limit": "Against 12 measured cases on GaN and SiC, ten of this method's conduction edges were within about 0.8 eV, as often high as low. MgO's was about 3 eV too low, and that of an oxide of Al and Ti 1.5 eV too high. So a change in the barrier for electrons between insulators was no better than predicting none.", "caveats": ["By our own rule, a cell is partly crystallised if its cations' strongest Bragg peak is over half a perfect crystal's. Glassy ones have 0.15 to 0.4 of it, and some lie between.", "The hybrid's gaps of these glasses can miss those of real films by about 2 eV either way. Silica's is 9.9 eV against a measured 8.9 (Afanas'ev and Stesmans, 2000), and MgO's barriers on GaN are 2.3 eV for holes and 0.1 for electrons, against a measured 1.2 and 2.8 (Supardan and colleagues, 2019)."], "quench_ps": 13.8, "partly_crystallised": false, "gap_ev": {"r2scan": 4.041, "hse06": 4.973, "dielectric_dependent_pbe0": 6.349, "dielectric_dependent_pbe0_with_vibrations": 6.263}, "cations": {"Al": {"anions_around": 4.077, "median_bond_angstrom": 1.78}, "La": {"anions_around": 6.9, "median_bond_angstrom": 2.564}}, "largest_force_left_ev_angstrom": 0.048, "structure_from_learned_potential": {"lattice_angstrom": [[11.674, 0.0, 0.0], [0.0, 11.674, 0.0], [0.0, 0.0, 11.674]], "sites_fractional": [["O", 0.3647, 0.948, 0.972], ["Al", 0.3314, 0.5166, 0.9641], ["O", 0.7763, 0.8458, 0.8837], ["O", 0.1076, 0.7395, 0.4086], ["Al", 0.0373, 0.6588, 0.7646], ["O", 0.8297, 0.9723, 0.3487], ["Al", 0.5514, 0.7896, 0.7099], ["La", 0.1962, 0.921, 0.8003], ["O", 0.047, 0.4174, 0.1562], ["Al", 0.3289, 0.1925, 0.3136], ["O", 0.6677, 0.0712, 0.8942], ["O", 0.0734, 0.8827, 0.9796], ["N", 0.2906, 0.5513, 0.5026], ["La", 0.6994, 0.3869, 0.4189], ["O", 0.5076, 0.7895, 0.0708], ["O", 0.6719, 0.1816, 0.1635], ["O", 0.6273, 0.8076, 0.291], ["O", 0.1612, 0.7248, 0.7132], ["Al", 0.7489, 0.8441, 0.3743], ["Al", 0.5968, 0.8765, 0.1599], ["O", 0.0436, 0.1465, 0.5579], ["O", 0.5121, 0.4831, 0.4101], ["O", 0.7913, 0.4917, 0.7515], ["O", 0.446, 0.0212, 0.5242], ["O", 0.0307, 0.6514, 0.9172], ["Al", 0.0552, 0.9981, 0.5945], ["Al", 0.4291, 0.4673, 0.5335], ["O", 0.255, 0.7391, 0.9483], ["Al", 0.2369, 0.429, 0.3905], ["Al", 0.374, 0.4484, 0.176], ["O", 0.0187, 0.969, 0.7369], ["Al", 0.5384, 0.135, 0.1896], ["O", 0.27, 0.1529, 0.4519], ["Al", 0.7025, 0.3154, 0.1059], ["Al", 0.6776, 0.5548, 0.6682], ["O", 0.9891, 0.5702, 0.5128], ["O", 0.9414, 0.2093, 0.7593], ["Al", 0.398, 0.7876, 0.9577], ["O", 0.4362, 0.8048, 0.8075], ["Al", 0.8663, 0.6137, 0.4329], ["O", 0.1708, 0.2917, 0.7499], ["O", 0.4041, 0.3921, 0.0332], ["O", 0.721, 0.9402, 0.1071], ["Al", 0.5306, 0.6381, 0.0804], ["O", 0.3192, 0.0694, 0.7167], ["Al", 0.1326, 0.6018, 0.4652], ["O", 0.4824, 0.1795, 0.3261], ["Al", 0.0695, 0.2192, 0.8337], ["N", 0.4552, 0.2671, 0.8093], ["Al", 0.3049, 0.0509, 0.5672], ["Al", 0.7783, 0.0791, 0.4503], ["O", 0.3709, 0.3427, 0.6087], ["O", 0.4608, 0.5682, 0.1932], ["O", 0.2494, 0.5114, 0.096], ["N", 0.272, 0.4759, 0.8265], ["Al", 0.9951, 0.8439, 0.397], ["Al", 0.571, 0.9182, 0.5388], ["O", 0.7035, 0.8388, 0.5158], ["O", 0.0865, 0.9062, 0.2834], ["O", 0.0715, 0.1577, 0.3202], ["O", 0.86, 0.5188, 0.0577], ["O", 0.963, 0.9101, 0.5222], ["Al", 0.3742, 0.0307, 0.0962], ["La", 0.4829, 0.0451, 0.8172], ["O", 0.8171, 0.5412, 0.3136], ["N", 0.3048, 0.3454, 0.2722], ["O", 0.8467, 0.287, 0.0649], ["La", 0.3284, 0.6387, 0.7067], ["La", 0.8268, 0.8861, 0.6861], ["O", 0.635, 0.0326, 0.4463], ["Al", 0.0247, 0.0213, 0.9852], ["Al", 0.1254, 0.5434, 0.1783], ["Al", 0.7553, 0.9671, 0.9642], ["N", 0.0473, 0.345, 0.9331], ["O", 0.6783, 0.4171, 0.2062], ["O", 0.7725, 0.5597, 0.5424], ["La", 0.1722, 0.2681, 0.0995], ["O", 0.9044, 0.7093, 0.7257], ["O", 0.4859, 0.7822, 0.5698], ["Al", 0.9022, 0.4879, 0.6339], ["Al", 0.9486, 0.4006, 0.0429], ["O", 0.1564, 0.5415, 0.3234], ["Al", 0.1735, 0.7745, 0.2743], ["Al", 0.5153, 0.3246, 0.67], ["O", 0.6522, 0.686, 0.7399], ["O", 0.8792, 0.057, 0.9698], ["O", 0.633, 0.3257, 0.9752], ["La", 0.8033, 0.6495, 0.8997], ["O", 0.8733, 0.7535, 0.3738], ["N", 0.2731, 0.0944, 0.1975], ["O", 0.1103, 0.6953, 0.1526], ["O", 0.4427, 0.6192, 0.9572], ["O", 0.1947, 0.9534, 0.5736], ["O", 0.5768, 0.2422, 0.5577], ["O", 0.4982, 0.991, 0.1792], ["O", 0.8184, 0.0985, 0.5925], ["Al", 0.3156, 0.3329, 0.7518], ["Al", 0.1199, 0.4284, 0.8186], ["Al", 0.1148, 0.7413, 0.0034], ["Al", 0.1301, 0.045, 0.2403], ["O", 0.0459, 0.0836, 0.1203], ["O", 0.3185, 0.7733, 0.2815], ["O", 0.1363, 0.3549, 0.4655], ["O", 0.0309, 0.5083, 0.7268], ["N", 0.544, 0.4784, 0.6475], ["O", 0.1262, 0.1055, 0.9101], ["O", 0.6014, 0.9324, 0.6911], ["Al", 0.9157, 0.2121, 0.6112], ["Al", 0.4885, 0.2895, 0.9612], ["O", 0.6775, 0.6325, 0.0898], ["O", 0.8751, 0.3501, 0.5732], ["Al", 0.7625, 0.5395, 0.1732], ["La", 0.7825, 0.2256, 0.8698], ["Al", 0.5292, 0.1351, 0.4662], ["Al", 0.1235, 0.2119, 0.4495], ["La", 0.8569, 0.108, 0.2011], ["La", 0.4582, 0.6837, 0.3703], ["O", 0.7908, 0.2057, 0.3712], ["O", 0.4551, 0.1661, 0.0563]]}, "structure_after_r2scan": {"lattice_angstrom": [[11.821, -0.08, 0.004], [-0.08, 11.673, 0.182], [0.004, 0.182, 11.527]], "sites_fractional": [["O", 0.3659, 0.9476, 0.9735], ["Al", 0.3308, 0.5131, 0.9608], ["O", 0.7744, 0.8561, 0.8804], ["O", 0.1117, 0.7327, 0.4096], ["Al", 0.0328, 0.6612, 0.7633], ["O", 0.8207, 0.9768, 0.3426], ["Al", 0.5545, 0.7826, 0.716], ["La", 0.1951, 0.9268, 0.8059], ["O", 0.0453, 0.419, 0.1592], ["Al", 0.3306, 0.19, 0.3145], ["O", 0.6796, 0.0908, 0.875], ["O", 0.073, 0.884, 0.9877], ["N", 0.295, 0.5541, 0.5063], ["La", 0.6957, 0.3864, 0.421], ["O", 0.508, 0.7886, 0.0683], ["O", 0.6679, 0.1822, 0.1626], ["O", 0.6325, 0.805, 0.2856], ["O", 0.155, 0.7285, 0.7095], ["Al", 0.7514, 0.8426, 0.3711], ["Al", 0.5952, 0.8779, 0.1553], ["O", 0.0465, 0.1457, 0.5586], ["O", 0.5108, 0.4913, 0.4114], ["O", 0.7924, 0.4784, 0.7606], ["O", 0.445, 0.0076, 0.5199], ["O", 0.0284, 0.6556, 0.9175], ["Al", 0.0574, 0.9958, 0.5926], ["Al", 0.4343, 0.4729, 0.5396], ["O", 0.251, 0.7468, 0.9439], ["Al", 0.2477, 0.428, 0.397], ["Al", 0.3739, 0.4461, 0.1751], ["O", 0.0184, 0.9654, 0.7359], ["Al", 0.5374, 0.1305, 0.1901], ["O", 0.276, 0.1536, 0.4579], ["Al", 0.6979, 0.3172, 0.1045], ["Al", 0.6811, 0.5473, 0.6759], ["O", 0.9887, 0.5636, 0.5086], ["O", 0.9392, 0.2039, 0.7609], ["Al", 0.395, 0.788, 0.9587], ["O", 0.4389, 0.8067, 0.8093], ["Al", 0.8661, 0.6129, 0.4339], ["O", 0.1672, 0.2938, 0.7514], ["O", 0.4014, 0.3895, 0.0325], ["O", 0.7109, 0.9513, 0.0956], ["Al", 0.5294, 0.6375, 0.0763], ["O", 0.3279, 0.0611, 0.7165], ["Al", 0.1334, 0.5923, 0.4656], ["O", 0.482, 0.1759, 0.3256], ["Al", 0.0642, 0.2207, 0.8369], ["N", 0.446, 0.2644, 0.8111], ["Al", 0.3093, 0.0437, 0.5671], ["Al", 0.7747, 0.0816, 0.4446], ["O", 0.3704, 0.3461, 0.6077], ["O", 0.4594, 0.5666, 0.1913], ["O", 0.2492, 0.5085, 0.0942], ["N", 0.2706, 0.4773, 0.8224], ["Al", 0.0031, 0.8364, 0.3998], ["Al", 0.5725, 0.9107, 0.538], ["O", 0.7026, 0.8334, 0.5129], ["O", 0.0901, 0.9037, 0.2847], ["O", 0.0883, 0.1662, 0.3204], ["O", 0.8616, 0.5247, 0.0619], ["O", 0.9665, 0.912, 0.5159], ["Al", 0.373, 0.0281, 0.0989], ["La", 0.4914, 0.0428, 0.8176], ["O", 0.8073, 0.546, 0.3167], ["N", 0.3072, 0.3436, 0.2766], ["O", 0.84, 0.2959, 0.0606], ["La", 0.321, 0.6526, 0.7009], ["La", 0.8263, 0.8902, 0.6813], ["O", 0.6343, 0.0312, 0.449], ["Al", 0.0252, 0.0219, 0.9919], ["Al", 0.1294, 0.5412, 0.1794], ["Al", 0.7573, 0.9826, 0.9534], ["N", 0.0419, 0.3472, 0.9335], ["O", 0.6766, 0.4163, 0.2067], ["O", 0.7778, 0.5577, 0.5502], ["La", 0.1668, 0.2677, 0.1064], ["O", 0.9003, 0.7084, 0.7241], ["O", 0.4879, 0.7728, 0.5743], ["Al", 0.9019, 0.4844, 0.6352], ["Al", 0.9475, 0.4059, 0.0449], ["O", 0.166, 0.5381, 0.3244], ["Al", 0.1755, 0.7732, 0.2728], ["Al", 0.5096, 0.3163, 0.67], ["O", 0.6512, 0.6758, 0.7484], ["O", 0.8838, 0.0589, 0.9775], ["O", 0.6262, 0.3325, 0.9738], ["La", 0.8041, 0.6597, 0.9043], ["O", 0.8769, 0.7549, 0.3746], ["N", 0.2747, 0.0923, 0.1999], ["O", 0.112, 0.6926, 0.1538], ["O", 0.4359, 0.6217, 0.9569], ["O", 0.1949, 0.9521, 0.5746], ["O", 0.5694, 0.2306, 0.5627], ["O", 0.4958, 0.9864, 0.1836], ["O", 0.823, 0.0936, 0.586], ["Al", 0.3118, 0.335, 0.751], ["Al", 0.1197, 0.4294, 0.817], ["Al", 0.114, 0.7423, 0.0038], ["Al", 0.1321, 0.0459, 0.2458], ["O", 0.0459, 0.0859, 0.1265], ["O", 0.3184, 0.7769, 0.274], ["O", 0.1435, 0.3577, 0.4741], ["O", 0.0286, 0.511, 0.727], ["N", 0.5549, 0.4656, 0.6458], ["O", 0.1249, 0.1065, 0.912], ["O", 0.6047, 0.9253, 0.6906], ["Al", 0.9187, 0.2066, 0.6098], ["Al", 0.4849, 0.2883, 0.9611], ["O", 0.6749, 0.6306, 0.0836], ["O", 0.8728, 0.3457, 0.5801], ["Al", 0.759, 0.5402, 0.1731], ["La", 0.7803, 0.2653, 0.8522], ["Al", 0.5265, 0.1274, 0.4667], ["Al", 0.1326, 0.2152, 0.4546], ["La", 0.8501, 0.1085, 0.1897], ["La", 0.4576, 0.6861, 0.3652], ["O", 0.7853, 0.2119, 0.368], ["O", 0.4567, 0.1626, 0.0566]]}, "run_times": ["r²SCAN and HSE06 on the channel's crystal in our DFT code (4 atoms): 11 s on 16 vCPUs (Intel Xeon).", "melt, quench and vibrations of the glass with PET-MAD, 6 runs (119 atoms): 2,115 to 2,986 s each on 4 vCPUs (AMD EPYC).", "r²SCAN relaxation of the glass in our DFT code, 6 runs (119 atoms): 198 to 490 s each on 16 vCPUs (AMD EPYC, Intel Xeon).", "levels of the glass in our DFT code, once with HSE06 and twice with dielectric-dependent PBE0, 6 runs (119 atoms): 225 to 954 s each on 16 vCPUs (AMD EPYC, Intel Xeon).", "melt and quench of the insulator on the channel with PET-MAD, 10 runs (298 atoms): 746 to 1,863 s each on 16 vCPUs (AMD EPYC, Intel Xeon).", "r²SCAN relaxation of the stack in our DFT code, 10 runs (388 atoms): 363 to 1,277 s each on 16 vCPUs (AMD EPYC, Intel Xeon)."]}